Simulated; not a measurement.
{"formula": "Cs2LiCuCl4", "space_group": "Fddd", "property": "relaxed structure and formation energy", "method": {"name": "r²SCAN+rVV10", "program": "dft"}, "notes": ["A learned potential took the relaxation's first steps, and DFT finished it. No distortion of lower symmetry was looked for, except any that an order of spins or orbitals brings, so the crystal may be unstable against one.", "The hull is built from a list of measured and predicted phases of these elements, in the same method. Most of those were relaxed by a learned potential and then loosely by DFT, which in a few left the potential's cell as it was.", "In our tests the cohesive energies of 22 transition metals missed by 0.4 eV per atom on average, and a compound carries its elements' errors in proportion.", "The formation energy is relative to bcc Cs, bcc Li, fcc Cu and Cl₂ molecules.", "Our list of phases has no other structure of this formula, so none was compared.", "r²SCAN binds monovalent Cu in halides too weakly against divalent Cu and the metal, by 0.3 to 0.5 eV for each Cu atom in our tests against measurement. So it makes the real CuCl, CuBr and CuI unstable, and halides with less Cu too stable.", "r²SCAN+rVV10 puts Cu's and Ag's filled d levels too high, so such a compound's gap is typically 1 to 2 eV too narrow, and can close."], "values": {"formation_energy_eV_per_atom": -1.865, "energy_above_hull_meV_per_atom": 11, "cohesive_energy_eV_per_atom": 3.43, "band_gap_eV": 3.09, "gap_is_direct": true, "least_direct_gap_eV": 3.09, "density_g_per_cm3": 3.51, "volume_Å3_per_atom": 28.3, "magnetic_order": "none", "dimensions_of_bonding": 3, "is_polar": false, "nearest_neighbours_Å": {"Cu–Cl": 2.32, "Li–Cl": 2.34, "Cs–Cl": 3.49}, "neighbours": {"Cs": "8 Cl at 3.49 to 3.62 Å", "Li": "4 Cl at 2.34 Å and 2 Cu at 2.84 Å [LiCl₄ tetrahedron, angles 104 to 114°]", "Cu": "4 Cl at 2.32 Å and 2 Li at 2.84 Å [CuCl₄ tetrahedron, angles 106 to 114°]", "Cl": "1 Cu at 2.32 Å, 1 Li at 2.34 Å and 4 Cs at 3.49 to 3.62 Å"}, "lowest_mixture_of_other_formulas": [{"formula": "Cs3Li2Cl5", "space_group": "Imm2", "share_of_atoms": 0.583, "formation_energy_eV_per_atom": -2.257, "structure_is_from": "the Materials Project"}, {"formula": "Cs3Cu3Cl8", "space_group": "C2/c", "share_of_atoms": 0.35, "formation_energy_eV_per_atom": -1.496, "structure_is_by_analogy": true}, {"formula": "Cu", "share_of_atoms": 0.05}, {"formula": "LiCl", "space_group": "Fm-3m", "share_of_atoms": 0.017, "formation_energy_eV_per_atom": -2.126, "structure_is_from": "the Materials Project"}], "energy_above_that_mixture_meV_per_atom": 11}, "structure": {"origin_choice": 2, "cell": {"a": 5.675, "b": 13.386, "c": 23.848}, "sites": [["Cs", "16g", 0.125, 0.125, 0.4483], ["Li", "8a", 0.125, 0.125, 0.125], ["Cu", "8b", 0.125, 0.125, 0.625], ["Cl", "32h", 0.122, 0.2748, 0.9281]], "relaxed_in": "r²SCAN+rVV10", "before_relaxation": {"source": "a calculated one from the Alexandria database", "space_group": "Fddd", "origin_choice": 2, "cell": {"a": 5.717, "b": 14.107, "c": 24.489}, "sites": [["Cs", "16g", 0.125, 0.125, 0.4491], ["Li", "8a", 0.125, 0.125, 0.125], ["Cu", "8b", 0.125, 0.125, 0.625], ["Cl", "32h", 0.1201, 0.2756, 0.9263]]}}, "notes_on_the_results": {"notes": ["Through its 4 Cl, Li shares edges with 2 Cu. Through its 4 Cl, Cu shares edges with 2 Li. That count leaves out Cs.", "No moments survive from a start with parallel spins.", "The band gap is direct, at Γ."], "on_the_method": {"known_error": "On compounds with a large volume per atom in our tests, it missed measured formation enthalpies by 0.06 eV per atom and volumes by 1.7% on average. Its competing phases and elements may have used any of our builds. Put on one zero, their energies agreed within 0.13 meV per atom in nine of ten, but about one magnetic run in fifty ended in another state."}}, "run_times": {"relaxation_and_ground_state": ["The learned potential PET-MAD, first guess at the structure, which DFT may not use (16 atoms): 11 s on 4 vCPUs (AMD EPYC).", "r²SCAN+rVV10 single point (16 atoms, 20 k-points, spin-polarised): 18 s on 4 vCPUs (Intel Xeon).", "r²SCAN+rVV10 single point (16 atoms, 120 k-points): 18 s on 16 vCPUs (Intel Xeon).", "r²SCAN+rVV10 relaxation (16 atoms, 20 k-points, 5 steps): 5 s on 16 vCPUs (AMD EPYC).", "r²SCAN+rVV10 single point with band energies (16 atoms, 20 k-points, bands at 63 k-points): 15 s on 16 vCPUs (Intel Xeon).", "r²SCAN+rVV10 single point with band energies (16 atoms, 20 k-points, bands at 14 k-points): 19 s on 4 vCPUs (Intel Xeon).", "Together these used 13 vCPU-minutes."]}}